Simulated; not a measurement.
{"formula": "CrZrSnO6", "space_group": "P4_2nm", "property": "band gap and magnetic moments under pressure", "method": {"name": "r²SCAN+U (U = 1 eV on Cr), from cells of slightly less and more volume with the shape and atoms relaxed, at 0 K", "program": "dft", "known_error": "In our tests of r²SCAN on nine mostly stiff crystals without moments, the gap's dE/d ln V was on average 1.0 eV from the measured one and its dE/dP 7 meV per GPa, though a soft crystal's error per GPa can be many times that, and those tests say nothing of a magnet's slopes."}, "notes": ["The slopes leave out spin–orbit coupling, which can change them.", "The remaining notes are on the crystal's structure and ground state.", "r²SCAN+U can choose the wrong magnetic order, or give one to a crystal that really has none."], "caution": "Some of these results are doubtful; see the notes after them.", "values": {"gap_slope_with_pressure_meV_per_GPa": 19.7, "gap_slope_with_log_volume_eV": -4.34, "least_direct_gap_slope_with_log_volume_eV": null, "log_moment_slope_with_log_volume": 0.7, "hydrostatic_bulk_modulus_GPa": 220}, "structure": {"cell": {"a": 4.687, "c": 9.4}, "sites": [["Cr", "2a", 0, 0, 0], ["Zr", "2a", 0, 0, 0.3301], ["Sn", "2a", 0, 0, 0.6668], ["O", "4c", 0.1878, 0.1878, 0.8427], ["O", "4c", 0.1925, 0.1925, 0.1573], ["O", "4c", 0.2126, 0.2126, 0.5017]], "relaxed_in": "r²SCAN+U (U = 1 eV on Cr)", "starting_structure": "a calculated one from the Alexandria database"}, "ground_state": {"method": "r²SCAN+U", "program": "dft", "energy_above_hull_meV_per_atom": 109, "band_gap_eV": 0.92, "band_gap_with_spin_orbit_eV": 0.92, "magnetic_order": "antiferromagnetic"}, "notes_on_the_results": {"notes": ["With 2% less and more volume (steps of 0.02 in ln V), and the shape and atoms relaxed, in the same magnetic order, the pressure changes by +4.61 and −4.20 GPa, which is a bulk modulus of 220 GPa. Each 1% of volume changes a by 0.38% and c by 0.23%.", "The r²SCAN+U gap changes by +87 meV when squeezed and by −86 meV when stretched, so dE/d ln V is −4.34 eV and dE/dP is 19.7 meV per GPa.", "The least direct gap changes by +27 meV when squeezed and by −78 meV when stretched. Those make no single slope. The squeezed side alone gives a dE/d ln V of −1.36 eV and the stretched side −3.90, and neither counts as a result.", "The integral of the spin density's size, which is 0.27 μB per atom, changes by −1.35% when squeezed and by +1.47% when stretched, so d ln m/d ln V is 0.70.", "The remaining notes are on the crystal's structure and ground state.", "In our tests on oxides of tetravalent or pentavalent Cr, so narrow a gap in r²SCAN with a U was typically a quarter of HSE06's. So it may be several times too narrow, though the only one that we could set against measurement was too wide."]}, "run_times": {"this_property": ["r²SCAN+U relaxation in a fixed cell, 5 runs (36 atoms, 100 k-points, spin-polarised): from 41 s (3 steps) to 1.7 min (5 steps) on 16 vCPUs (AMD EPYC), summing to 6.2 min.", "r²SCAN+U single point with band energies, 3 runs (36 atoms, 100 k-points, bands at 33 k-points, spin-polarised): 33 to 58 s each on 16 vCPUs (AMD EPYC), summing to 2.4 min.", "Together these used 2.3 vCPU-hours."]}}